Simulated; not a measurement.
{"formula": "KLaSiS4", "space_group": "P2_1", "property": "band gap", "method": {"name": "HSE06, without phonons or spin–orbit coupling, but for the values that name the coupling", "program": "dft", "known_error": "In our tests on 150 semiconductors to which it gave 1 to 4 eV, HSE06 missed the measured gap by 0.3 eV on average, and was up to about 1 eV too narrow in ionic ones."}, "notes": ["Coordinates of k are in the reciprocal axes of the conventional cell."], "values": {"band_gap_eV": 3.62, "gap_type": "indirect", "valence_top_at": "Γ", "conduction_bottom_at": "zone-boundary point k = (0.5, 0, 0)", "least_direct_gap_eV": 3.7, "least_direct_gap_at": "zone-boundary point k = (0.5, 0, 0)", "band_gap_with_spin_orbit_eV": 3.62}, "structure": {"cell": {"a": 6.567, "b": 6.609, "c": 8.597, "beta": 107.56}, "sites": [["K", "2a", 0.2222, 0, 0.4324], ["La", "2a", 0.2679, 0.0113, 0.9477], ["Si", "2a", 0.2886, 0.4918, 0.1903], ["S", "2a", 0.0935, 0.4913, 0.3436], ["S", "2a", 0.108, 0.4686, 0.9383], ["S", "2a", 0.4869, 0.7519, 0.2264], ["S", "2a", 0.4892, 0.7495, 0.7643]], "relaxed_in": "r²SCAN+rVV10", "starting_structure": "a calculated one from the Materials Project"}, "ground_state": {"method": "r²SCAN+rVV10", "program": "dft", "energy_above_hull_meV_per_atom": 0, "band_gap_eV": 3.05, "magnetic_order": "none"}, "notes_on_the_results": {"notes": ["Spin–orbit coupling doesn't change the gap in r²SCAN on this structure, and so is taken not to change HSE06's."]}, "run_times": {"this_property": ["HSE06 single point with band energies (14 atoms, 18 k-points, bands at 7 k-points): 41 s on 16 vCPUs (AMD EPYC).", "r²SCAN single point (14 atoms, 24 k-points): 12 s on 4 vCPUs (AMD EPYC).", "r²SCAN single point (14 atoms, 120 k-points): 11 s on 16 vCPUs (AMD EPYC).", "r²SCAN single point with band energies (14 atoms, 24 k-points, bands at 76 k-points): 13 s on 16 vCPUs (AMD EPYC).", "r²SCAN single point with band energies (14 atoms, 24 k-points, bands at 21 k-points): 26 s on 4 vCPUs (AMD EPYC).", "r²SCAN+SOC single point with band energies (14 atoms, 24 k-points, with a search for the band edges over many further k-points): 88 s on 16 vCPUs (AMD EPYC).", "Together these used 43 vCPU-minutes.", "Of these, the runs added for a study of the band edges with spin–orbit coupling (methods run: r²SCAN, r²SCAN+SOC) used 32 vCPU-minutes.", "A calculation may also rest on runs that weren't added for it."]}}